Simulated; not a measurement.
{"formula": "Cd3ZnO4", "space_group": "P-43m", "property": "orbital make-up of the electronic states", "method": {"name": "r²SCAN, with Löwdin's projections of the states", "program": "our DFT code", "known_error": "In our tests on 61 crystals, our DFT code and VASP agreed within 0.05 eV on a centre and 1 point on a share nine times in ten, but another choice of orbitals often changes a share by 10 to 60% of itself, and typically moves a centre by 0.1 eV, or by 0.3 for an early metal's d and 0.7 for a metal's p."}, "notes": ["Our DFT code projects the states on free atoms' orbitals, made orthogonal by Löwdin's method, and our own script averages over energy, so counts and shares are approximate.", "A shell's centre is the mean energy of the middle 80% of its filled states, over all its element's atoms, and its marks are the means around their 10% and 90% points. Its count includes its share of the bonds, so a formally empty shell has one too.", "What a shell has below the lowest energy that is counted, as in the 2s bands of N, O and F, is left out, so its count can be short.", "In our tests against measurement (in arXiv:1505.05245 and arXiv:2007.11150), r²SCAN put the d states of Zn and Cd 1.6 to 3.2 eV too high.", "Energies are from the valence-band top, and states are counted down to −12 eV, or −17 for Cd 4d and Zn 3d. A shell may have gaps between its marks, so its centre is a mean and needn't be a level. Weight in a distant band can pull a mark far out, and the centre too.", "The shares of the highest filled and the lowest empty state are means over any states that are degenerate with them. Those within 0.3 eV can differ, since a flatter band nearby can outweigh that state.", "The remaining notes are on the crystal's structure and ground state.", "The gap of an oxide of Zn, Cd, In or tetravalent Sn in r²SCAN is often half the real one."], "caution": "Some of these results are doubtful; see the notes after them.", "values": {"filled_shells": {"Cd 4d": {"electrons_per_atom": 9.9, "centre_eV": -6.68, "lower_mark_eV": -7.1, "upper_mark_eV": -5.0}, "Zn 3d": {"electrons_per_atom": 9.9, "centre_eV": -4.33, "lower_mark_eV": -4.9, "upper_mark_eV": -1.9}, "O 2p": {"electrons_per_atom": 5.3, "centre_eV": -2.2, "lower_mark_eV": -5.8, "upper_mark_eV": -0.6}}, "shares_within_0.3_eV_of_the_valence_band_top_percent": {"O 2p": 82, "Cd 4d": 9, "Zn 3d": 8, "the rest": 2}, "shares_within_0.3_eV_of_the_conduction_band_bottom_percent": {"O 2p": 16, "Cd 4d": 1, "Zn 3d": 1, "the rest": 82}, "shares_of_the_highest_filled_state_percent": {"O 2p": 81, "Cd 4d": 9, "Zn 3d": 8, "the rest": 1}, "shares_of_the_lowest_empty_state_percent": {"O 2p": 1, "the rest": 99}}, "structure": {"cell": {"a": 4.935}, "sites": [["Cd", "3c", 0, 0.5, 0.5], ["Zn", "1a", 0, 0, 0], ["O", "4e", 0.2317, 0.2317, 0.2317]], "relaxed_in": "r²SCAN", "starting_structure": "a calculated one from the Alexandria database"}, "ground_state": {"method": "r²SCAN", "program": "our DFT code", "energy_above_hull_meV_per_atom": 85, "magnetic_order": "none"}, "notes_on_the_results": {"notes": ["At the conduction-band bottom the band is so light that few k-points lie near it, so the shares within 0.3 eV of it may be off by 10 points.", "The rest of the states lies in shells that aren't named, such as most elements' outer s, or in no orbital, as between the atoms. At the conduction-band bottom it is so large that the named shells are a poor description. Most metals' empty p shells aren't projected on, so their neighbours' counts and shares take in part of that weight.", "The remaining notes are on the crystal's structure and ground state.", "Another structure of this formula, one from Alexandria in space group Pmn2_1, lies 22 meV per atom below the crystal."]}, "run_times": {"this_property": ["Our DFT code, r²SCAN single point with density of states (8 atoms, 6×6×6 k-mesh, 11×11×11 k-mesh for the density of states): 17 s on 4 vCPUs (AMD EPYC)."]}}